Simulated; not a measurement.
{"formula": "PbTh(AsO4)2", "space_group": "C2/m", "property": "band gap", "method": {"name": "HSE06, without phonons or spin–orbit coupling, but for the values that name the coupling", "program": "dft", "known_error": "In our tests on 56 compounds of Tl, Pb or Bi, HSE06 without spin–orbit coupling missed the measured gap by 0.5 eV on average, and was usually too wide."}, "notes": ["The change that spin–orbit coupling makes to the gap is from HSE06 made self-consistent with it.", "In our tests on 16 gaps under 4 eV, HSE06 with the coupling was 0.2 eV narrower than measured on average, and it can be 1 eV narrower in an ionic crystal.", "Coordinates of k are in the reciprocal axes of the conventional cell."], "structure": {"cell": {"a": 8.473, "b": 5.764, "c": 8.072, "beta": 89.03}, "sites": [["Pb", "2a", 0, 0, 0], ["Th", "2c", 0, 0, 0.5], ["As", "4i", 0.3749, 0, 0.2531], ["O", "4i", 0.2602, 0, 0.4279], ["O", "4i", 0.2888, 0, 0.0712], ["O", "8j", 0.0134, 0.2556, 0.7263]], "relaxed_in": "r²SCAN", "starting_structure": "a calculated one from the Alexandria database"}, "values": {"band_gap_eV": 5.52, "gap_type": "indirect", "valence_top_at": "zone-boundary point k = (0.5, 0.5, 0.5)", "conduction_bottom_at": "zone-boundary point k = (1, 0, 0.5)", "least_direct_gap_eV": 5.61, "least_direct_gap_at": "zone-boundary point k = (0.5, 0.5, 0.5)", "band_gap_with_spin_orbit_eV": 5.1, "least_direct_gap_with_spin_orbit_eV": 5.16}, "ground_state": {"method": "r²SCAN", "program": "dft", "energy_above_hull_meV_per_atom": 35, "band_gap_eV": 4.61, "band_gap_with_spin_orbit_eV": 4.24, "magnetic_order": "none"}, "run_times": {"this_property": ["HSE06 single point with band energies, 2 runs (12 atoms): 17 s (18 k-points, bands at 2 k-points) and 34 s (30 k-points, bands at 7 k-points) on 16 vCPUs (Intel Xeon).", "HSE06+SOC single point with band energies (12 atoms, 18 k-points, bands at 2 k-points): 2.1 min on 16 vCPUs (Intel Xeon).", "Together these used 47 vCPU-minutes."]}}